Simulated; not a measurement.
{"formula": "Sr2MnTiO6", "space_group": "P4/mmm", "property": "altermagnetism and spin splitting", "method": {"name": "r²SCAN+U (U = 1.7 eV on Mn and 1.4 eV on Ti)", "program": "dft", "known_error": "Its classing of a given order agreed with a second analysis for all 137 antiferromagnets in our tests, so it is as sure as the calculated order and structure."}, "notes": ["The remaining notes are on the crystal's structure and ground state.", "In our tests on oxides, the gap in r²SCAN with a U missed measured ones by 0.5 eV on average, and was about as often too wide as too narrow.", "r²SCAN+U can choose the wrong magnetic order, or give one to a crystal that really has none."], "values": {"is_altermagnet": false, "largest_spin_moment_within_a_sphere_μB": 2.54}, "structure": {"cell": {"a": 5.441, "c": 3.863}, "sites": [["Sr", "2e", 0, 0.5, 0.5], ["Mn", "1a", 0, 0, 0], ["Ti", "1c", 0.5, 0.5, 0], ["O", "1b", 0, 0, 0.5], ["O", "1d", 0.5, 0.5, 0.5], ["O", "4j", 0.2461, 0.2461, 0]], "relaxed_in": "r²SCAN+U (U = 1.7 eV on Mn and 1.4 eV on Ti)", "starting_structure": "a calculated one from the Materials Project"}, "ground_state": {"method": "r²SCAN+U", "program": "dft", "energy_above_hull_meV_per_atom": 10, "magnetic_order": "antiferromagnetic"}, "notes_on_the_results": {"notes": ["In the calculated order, spins are opposed in all of the Mn–Mn pairs at 3.86 Å and in all at 5.44 Å. The real crystal's pattern can be another.", "It isn't an altermagnet, since a translation takes one spin's atoms to the other's, which makes the two spins' bands the same at every k-point. None of the orders that were searched is one.", "The remaining notes are on the crystal's structure and ground state.", "The crystal lies 10 meV per atom above another structure of this formula, one from the Materials Project in space group Fm-3m."]}}